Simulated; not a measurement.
{"layers_of": "acac", "formula": "C5H7O2", "series": "Only the coverage changes.", "abbreviations": {"acac": "acetylacetonate, C5H7O2"}, "face": "PtSi(011)", "about": "Part of a network of reactions for the thermal atomic layer deposition of PtSi on itself. The slab was cut from the crystal at rev-vdW-DF2's lattice (a = 5.657, b = 3.626, c = 5.967 Å), and is 8.2 Å thick, with its lowest 50% of atoms held and Si outermost. In rev-vdW-DF2 it had the lowest surface energy of 37 endings of 9 low-index faces that aren't polar, each in its smallest cell, at chemical potentials midway between those of the film's equilibria with its two neighbouring solids. In rev-vdW-DF2's tests of this slab with Cl, CO and an adatom, a finer k-mesh than the energies' moved an energy of adsorption by up to 0.02 eV (1.4%), and more held layers by 0.11 eV (9.7%), where the percentages are of those energies' mean size.", "method": "Plane-wave PAW DFT in our DFT code. rev-vdW-DF2 made the structures and vibrations, from starts that learned potentials proposed, and r²SCAN+rVV10, optB88-vdW and RPBE are single points on those structures. optB88-vdW is close kin to rev-vdW-DF2, so their agreement shows little. RPBE has no dispersion, so it binds large fragments too weakly, to the slab and to each other. A star marks what is adsorbed. Energies are electronic, with no zero-point energy unless they say so. PET-MAD ran with D3 dispersion. The slab is Pt48Si48, with its lowest 48 atoms held, in a cell of 1.58 nm² by 27.5 Å, with a dipole correction. Its k-mesh is 2×2 shifted for structures and 2×2 shifted for energies, which are extrapolated from a Gaussian smearing of 0.2 eV. Each energy had a search for lower electronic states. rev-vdW-DF2's also tested for a magnet, and the other methods have spin only where it found one. Each layer is the lowest that was found with every copy whole and touching the slab, and with no atom of the slab over about 1.8 Å from its site. It has to repeat with the cell, so an order that doesn't fit is missed. Copies may not come within bonding distance, of about 1.25 single bonds, except by metal, Si or B atoms, or as bare P. Nothing here tests a layer against breaking up, or against a compound of the film. The cell holds only a few copies, and some counts can't pack evenly in it. So where the binding jumps, and by how much, depends on the cell as well as on the ligand. ", "known_errors": ["Against 9 binding energies of H, O and small molecules on Ru, Rh and Ir, derived from measurements, the mean absolute error was 0.33 eV (29% of the mean size) in rev-vdW-DF2, 0.49 (43%) in r²SCAN+rVV10, 0.33 (29%) in optB88-vdW and 0.29 (25%) in RPBE. In rev-vdW-DF2, all of them were too strong. RPBE's error is mostly that of NH₃ and two alkanes, which it binds too weakly or not at all. In rev-vdW-DF2, 7 differences between them of over 0.2 eV (0.61 on average) were 25% off, and 100% had the right sign. So rev-vdW-DF2 missed our pass mark (0.2 eV and 25%, with differences under 50% off and 85% right in sign). Trends between faces are barely tested. No measured case had a halogen, a precursor or a large ligand, or was on Mo or a compound.", "Against the 7 densest layers seen in vacuum on Ru and Rh, the mean absolute error was 0.10 of a layer (17% of the mean size) in rev-vdW-DF2, 0.14 (23%) in r²SCAN+rVV10, 0.10 (17%) in optB88-vdW and 0.08 (14%) in RPBE. Ours end where one more molecule binds by under 30 kT, partly at assumed temperatures, and Cl's and Br's were 56% and 31% too dense in rev-vdW-DF2, though slow sticking may limit the measured ones. Against 2 measured falls of binding with coverage on Ru, the mean absolute error was 0.18 eV (41% of the mean size) in rev-vdW-DF2, 0.15 (34%) in r²SCAN+rVV10, 0.18 (40%) in optB88-vdW and 0.07 (16%) in RPBE. So rev-vdW-DF2 met our pass mark (20% in the layers, and 0.2 eV and 50% in the falls). No measured case was of a large ligand, or on Mo or a compound.", "For 42 random fragments and faces, a search twice as long from another seed differed by 0.010 eV a copy on average over 216 counts (4% of their mean change with coverage), and 0.24 at worst, where no atom of the slab had moved by over 0.8 Å. Where one had, it was 0.037 eV a copy on average over 69 counts (11% of their mean change with coverage), and 0.23 at worst.", "In 54 random cases with no spin in the narrower cells, VASP's r²SCAN+rVV10 gave the changes in a copy's mean energy with coverage within 0.011 eV of this program's on average (2.4% of their mean size), and 0.05 eV at worst."], "search": "At each count the learned potential PET-MAD began 64 to 112 relaxations, of ordered and random arrangements and of changes to the lowest. Another learned potential also ranked the lowest, with short anneals. DFT relaxed up to 5 of each count, and a lower one may exist.", "reaction": "5 CH4(g) + 2 H2O(g) → acac* + 8.5 H2(g)", "how_to_read": "A further copy's energy is the mean for those added since the row before. Structures have z from the clean slab's highest atom, and leave out H. Distances between copies leave out H.", "clean_face_in_rev-vdW-DF2": {"sides_Å": [[13.3, 0.0], [-5.96, 11.88]], "repeats_of_its_smallest_cell": 4, "work_function_eV": 5.07, "highest_atoms_Å": "Si 3.23 7.17 -1.88; Si -1.58 10.14 -1.88; Si 8.04 4.20 -1.88; Si -0.44 1.22 -1.88; Si 4.39 10.55 -1.88; Si 5.53 1.64 -1.88; Si 9.20 7.59 -1.88; Si 0.72 4.61 -1.88; Pt 5.21 8.37 -1.12; Pt 0.40 11.34 -1.12; Pt 10.02 5.40 -1.12; Pt 1.54 2.43 -1.12; Pt 10.53 0.98 -1.12; Pt 5.72 3.95 -1.12; Pt -3.91 9.89 -1.12; Pt 0.90 6.92 -1.12; Pt 7.83 1.90 -0.97; Pt 3.02 4.87 -0.96; Pt 6.69 10.82 -0.96; Pt -1.80 7.84 -0.97; Pt 2.43 9.34 -0.97; Pt 3.58 0.42 -0.97; Pt 7.24 6.37 -0.97; Pt -1.24 3.40 -0.97; Si 0.15 9.08 0.00; Si 1.30 0.17 0.00; Si 4.96 6.11 0.00; Si 9.77 3.14 0.00; Si 2.66 11.63 0.00; Si 3.81 2.72 0.00; Si 7.48 8.66 0.00; Si -1.00 5.69 -0.01"}, "layers": [{"copies": 1, "per_nm²": 0.6, "each_further_copy_eV": {"rev-vdW-DF2": 3.37, "r²SCAN+rVV10": 3.68, "optB88-vdW": 3.16, "RPBE": 5.21, "range": "2.05 eV, 53% of their mean size (0.52 eV without RPBE)", "signs": "agree"}, "in_rev-vdW-DF2": {"copies_by_their_bonds": {"O to 1 Si (×2)": 1}, "bonds_to_the_slab_Å": {"O–Si": "1.71 to 1.72"}, "mean_bader_charge_e": -1.08, "work_function_eV": 4.17, "largest_move_of_a_slab_atom_Å": 0.13, "structure_Å": "C -1.41 7.18 3.17; C -1.98 5.99 2.49; O -1.18 5.43 1.59; C -3.28 5.55 2.76; C -3.99 4.43 2.31; C -5.40 4.19 2.70; O -3.44 3.48 1.57"}}, {"copies": 2, "per_nm²": 1.3, "each_further_copy_eV": {"rev-vdW-DF2": 3.4, "r²SCAN+rVV10": 3.78, "optB88-vdW": 3.17, "RPBE": 5.38, "range": "2.21 eV, 56% of their mean size (0.61 eV without RPBE)", "signs": "agree"}, "mean_of_all_copies_eV": {"rev-vdW-DF2": 3.39, "r²SCAN+rVV10": 3.73, "optB88-vdW": 3.17, "RPBE": 5.29}, "in_rev-vdW-DF2": {"copies_by_their_bonds": {"O to 1 Si (×2)": 2}, "bonds_to_the_slab_Å": {"O–Si": "1.72 to 1.73"}, "to_the_nearest_other_copy_Å": "3.65", "mean_bader_charge_e": -1.17, "work_function_eV": 3.73, "moment_of_the_cell_μB": 0.54, "largest_move_of_a_slab_atom_Å": 0.13, "structure_Å": "C 6.95 10.23 3.12; C 6.41 9.02 2.46; O 7.26 8.43 1.62; C 5.10 8.60 2.68; C 4.41 7.46 2.25; C 2.98 7.24 2.59; O 4.98 6.47 1.58; C 2.18 13.18 3.11; C 1.65 11.95 2.47; O 2.48 11.35 1.62; C 0.35 11.51 2.73; C -0.35 10.37 2.31; C -1.76 10.12 2.70; O 0.21 9.40 1.59"}}, {"copies": 3, "per_nm²": 1.9, "each_further_copy_eV": {"rev-vdW-DF2": 3.47, "r²SCAN+rVV10": 3.73, "optB88-vdW": 3.17, "RPBE": 5.49, "range": "2.32 eV, 59% of their mean size (0.56 eV without RPBE)", "signs": "agree"}, "mean_of_all_copies_eV": {"rev-vdW-DF2": 3.42, "r²SCAN+rVV10": 3.73, "optB88-vdW": 3.17, "RPBE": 5.36}, "in_rev-vdW-DF2": {"copies_by_their_bonds": {"O to 1 Si (×2)": 3}, "bonds_to_the_slab_Å": {"O–Si": "1.72 to 1.73"}, "to_the_nearest_other_copy_Å": "3.49 to 3.54", "mean_bader_charge_e": -1.24, "work_function_eV": 3.41, "moment_of_the_cell_μB": 1.12, "largest_move_of_a_slab_atom_Å": 0.13, "structure_Å": "C 2.69 12.68 3.48; C 1.93 11.75 2.59; O 2.66 11.24 1.60; C 0.57 11.49 2.78; C -0.26 10.50 2.26; C -1.72 10.47 2.55; O 0.22 9.43 1.61; C 12.24 6.75 3.51; C 11.50 5.84 2.59; O 12.25 5.34 1.61; C 10.14 5.59 2.74; C 9.32 4.58 2.22; C 7.86 4.55 2.49; O 9.82 3.50 1.61; C 2.99 7.22 2.62; C 4.42 7.43 2.27; O 4.99 6.43 1.60; C 5.12 8.57 2.69; C 6.43 9.00 2.47; C 6.96 10.22 3.11; O 7.28 8.38 1.64"}}, {"copies": 4, "per_nm²": 2.5, "each_further_copy_eV": {"rev-vdW-DF2": 3.41, "r²SCAN+rVV10": 3.68, "optB88-vdW": 3.08, "RPBE": 5.57, "range": "2.49 eV, 63% of their mean size (0.60 eV without RPBE)", "signs": "agree"}, "mean_of_all_copies_eV": {"rev-vdW-DF2": 3.42, "r²SCAN+rVV10": 3.72, "optB88-vdW": 3.15, "RPBE": 5.41}, "in_rev-vdW-DF2": {"copies_by_their_bonds": {"O to 1 Si (×2)": 4}, "bonds_to_the_slab_Å": {"O–Si": "1.72"}, "to_the_nearest_other_copy_Å": "3.45", "mean_bader_charge_e": -1.31, "work_function_eV": 3.25, "moment_of_the_cell_μB": 0.0, "largest_move_of_a_slab_atom_Å": 0.15, "structure_Å": "C 3.73 3.83 3.44; C 3.00 2.87 2.58; O 3.76 2.31 1.62; C 1.64 2.59 2.76; C 0.82 1.58 2.26; C -0.64 1.53 2.54; O 1.32 0.50 1.61; C 7.53 9.68 3.49; C 6.75 8.78 2.60; O 7.48 8.25 1.61; C 5.39 8.54 2.79; C 4.54 7.56 2.26; C 3.08 7.57 2.53; O 5.01 6.47 1.62; C 12.18 6.83 3.43; C 11.46 5.84 2.58; O 12.23 5.28 1.63; C 10.10 5.56 2.76; C 9.29 4.53 2.26; C 7.83 4.47 2.55; O 9.79 3.46 1.61; C 2.75 12.63 3.51; C 1.96 11.74 2.61; O 2.68 11.22 1.60; C 0.60 11.51 2.79; C -0.26 10.54 2.26; C -1.72 10.56 2.52; O 0.20 9.45 1.62"}}, {"copies": 5, "per_nm²": 3.2, "each_further_copy_eV": {"rev-vdW-DF2": 5.03, "r²SCAN+rVV10": 5.75, "optB88-vdW": 4.68, "RPBE": 6.75, "range": "2.07 eV, 37% of their mean size (1.07 eV without RPBE)", "signs": "agree"}, "mean_of_all_copies_eV": {"rev-vdW-DF2": 3.74, "r²SCAN+rVV10": 4.13, "optB88-vdW": 3.45, "RPBE": 5.68}, "in_rev-vdW-DF2": {"copies_by_their_bonds": {"O to 1 Si (×2)": 3, "O to 1 Si": 2}, "bonds_to_the_slab_Å": {"O–Si": "1.68 to 1.75"}, "to_the_nearest_other_copy_Å": "3.22 to 3.31", "mean_bader_charge_e": -1.05, "work_function_eV": 3.83, "moment_of_the_cell_μB": 0.47, "largest_move_of_a_slab_atom_Å": 0.19, "structure_Å": "C 7.77 4.42 2.23; C 9.02 3.72 2.63; O 9.75 3.16 1.65; C 9.40 3.61 3.93; C 10.57 2.91 4.45; C 10.60 2.74 5.96; O 11.49 2.47 3.75; C 0.60 9.38 3.84; C 0.29 8.37 2.78; O -0.16 8.89 1.66; C 0.51 7.01 3.03; C 0.01 5.87 2.40; C 0.46 4.50 2.70; O -1.00 5.98 1.54; C 7.96 12.15 4.01; C 8.38 11.40 2.79; O 8.10 11.97 1.65; C 9.04 10.15 2.94; C 8.79 8.96 2.30; C 9.60 7.73 2.51; O 7.66 8.81 1.57; C 3.10 2.24 3.35; C 3.83 3.34 2.68; O 4.45 2.99 1.55; C 3.88 4.62 3.22; C 4.39 5.83 2.74; C 4.31 7.10 3.53; O 4.99 5.97 1.58; C 0.87 13.01 3.31; C 1.89 12.57 4.33; O 1.69 12.79 5.53; C 3.12 11.89 3.93; C 3.50 11.49 2.68; C 4.84 10.91 2.39; O 2.64 11.58 1.65"}}, {"copies": 6, "per_nm²": 3.8, "each_further_copy_eV": {"rev-vdW-DF2": 4.54, "r²SCAN+rVV10": 5.23, "optB88-vdW": 4.17, "RPBE": 6.39, "range": "2.22 eV, 44% of their mean size (1.06 eV without RPBE)", "signs": "agree"}, "mean_of_all_copies_eV": {"rev-vdW-DF2": 3.87, "r²SCAN+rVV10": 4.31, "optB88-vdW": 3.57, "RPBE": 5.8}, "in_rev-vdW-DF2": {"copies_by_their_bonds": {"O to 1 Si": 4, "O to 1 Si (×2)": 2}, "bonds_to_the_slab_Å": {"O–Si": "1.67 to 1.74"}, "to_the_nearest_other_copy_Å": "3.18 to 3.32", "mean_bader_charge_e": -0.91, "work_function_eV": 4.67, "largest_move_of_a_slab_atom_Å": 0.17, "structure_Å": "C 11.88 -1.98 2.49; C 13.15 -2.73 2.67; O 13.61 -3.44 1.60; C 13.88 -2.82 3.81; C 13.58 -2.19 5.09; C 14.44 -2.63 6.25; O 12.68 -1.35 5.26; C 2.10 3.92 2.34; C 3.44 3.34 2.62; O 4.04 2.65 1.61; C 4.11 3.42 3.80; C 3.63 4.06 5.03; C 4.53 3.87 6.23; O 2.58 4.70 5.14; C 3.81 8.18 5.52; C 4.98 7.32 5.11; O 5.87 7.08 5.94; C 5.12 6.74 3.78; C 4.36 6.82 2.66; C 3.10 7.57 2.40; O 4.81 6.07 1.60; C 1.77 1.20 5.78; C 2.66 0.67 4.67; O 3.82 0.33 4.95; C 2.18 0.50 3.31; C 0.96 0.76 2.77; C -0.24 1.40 3.41; O 0.69 0.37 1.50; C 8.10 4.86 2.43; C 9.56 4.65 2.25; O 9.96 3.54 1.63; C 10.48 5.46 2.91; C 11.86 5.60 2.74; C 12.74 6.10 3.84; O 12.50 5.36 1.61; C -1.63 9.55 3.05; C -0.33 10.00 2.50; O 0.20 9.18 1.60; C 0.26 11.20 2.89; C 1.46 11.80 2.48; C 1.78 13.18 2.90; O 2.33 11.23 1.65"}}, {"copies": 7, "per_nm²": 4.4, "each_further_copy_eV": {"rev-vdW-DF2": 5.6, "r²SCAN+rVV10": 6.08, "optB88-vdW": 5.14, "RPBE": 8.29, "range": "3.15 eV, 50% of their mean size (0.94 eV without RPBE)", "signs": "agree"}, "mean_of_all_copies_eV": {"rev-vdW-DF2": 4.12, "r²SCAN+rVV10": 4.56, "optB88-vdW": 3.8, "RPBE": 6.15}, "in_rev-vdW-DF2": {"copies_by_their_bonds": {"O to 1 Si": 6, "O to 1 Si (×2)": 1}, "bonds_to_the_slab_Å": {"O–Si": "1.65 to 1.74"}, "to_the_nearest_other_copy_Å": "2.79 to 3.27", "mean_bader_charge_e": -0.85, "work_function_eV": 4.5, "largest_move_of_a_slab_atom_Å": 0.16, "structure_Å": "C 5.40 9.63 2.20; C 6.52 8.74 2.57; O 7.46 8.48 1.62; C 6.71 8.20 3.80; C 5.83 8.35 4.96; C 6.33 7.71 6.24; O 4.74 8.95 4.97; C 1.95 3.30 2.56; C 3.24 2.57 2.69; O 4.04 2.49 1.59; C 3.73 1.99 3.82; C 3.09 1.91 5.13; C 3.94 1.27 6.21; O 1.94 2.31 5.39; C 3.44 5.39 5.68; C 4.66 4.91 4.93; O 5.50 4.21 5.51; C 4.93 5.30 3.55; C 4.24 6.10 2.70; C 2.93 6.79 2.85; O 4.88 6.43 1.54; C 1.27 -1.22 5.71; C 2.01 -1.65 4.46; O 2.99 -2.42 4.60; C 1.69 -1.17 3.13; C 0.81 -0.19 2.79; C -0.23 0.43 3.66; O 0.80 0.35 1.55; C 11.77 2.98 5.39; C 11.94 3.56 3.99; O 11.60 2.93 2.99; C 12.49 4.91 3.95; C 12.60 5.71 2.86; C 12.84 7.17 2.95; O 12.47 5.20 1.62; C -1.28 10.61 2.40; C 0.17 10.48 2.28; O 0.66 9.52 1.52; C 1.06 11.25 3.05; C 2.39 11.54 2.77; C 3.27 12.18 3.78; O 2.94 11.36 1.59; C 9.59 6.26 4.98; C 9.36 5.72 3.58; O 9.86 6.26 2.60; C 8.48 4.55 3.50; C 8.41 3.67 2.47; C 7.27 2.71 2.35; O 9.35 3.65 1.51"}}, {"copies": 8, "per_nm²": 5.1, "mean_of_all_copies_eV": {"rev-vdW-DF2": 4.52, "r²SCAN+rVV10": 5.0, "optB88-vdW": 4.18, "RPBE": 6.75}, "in_rev-vdW-DF2": {"copies_by_their_bonds": {"O to 1 Si": 6, "O to 1 Si (×2)": 2}, "bonds_to_the_slab_Å": {"O–Si": "1.64 to 1.78"}, "to_the_nearest_other_copy_Å": "2.43 to 2.94", "mean_bader_charge_e": -0.86, "work_function_eV": 3.98, "largest_move_of_a_slab_atom_Å": 1.19, "structure_Å": "C 6.44 8.04 6.60; C 6.68 7.93 5.10; O 7.59 7.18 4.71; C 5.80 8.71 4.26; C 5.75 8.83 2.88; C 4.73 9.69 2.23; O 6.60 8.19 2.08; C 3.70 2.41 6.14; C 3.74 2.18 4.64; O 4.32 1.19 4.18; C 2.91 3.08 3.86; C 2.79 3.23 2.50; C 1.64 4.00 1.96; O 3.68 2.68 1.63; C 1.62 11.40 6.29; C 2.13 11.21 4.87; O 2.99 10.35 4.64; C 1.49 12.08 3.91; C 1.52 12.19 2.54; C 0.47 13.05 1.92; O 2.38 11.56 1.72; C -4.17 9.38 3.56; C -3.71 9.33 2.16; O -4.56 9.09 1.19; C -2.39 9.45 1.72; C -1.17 9.58 2.36; C -0.94 9.86 3.80; O -0.08 9.48 1.61; C 8.42 4.21 6.01; C 7.48 3.73 4.92; O 6.34 3.37 5.25; C 7.85 3.67 3.51; C 9.09 3.52 2.98; C 10.35 3.57 3.79; O 9.19 3.35 1.62; C 12.61 6.51 6.21; C 12.60 5.93 4.81; O 13.35 4.99 4.51; C 11.54 6.44 3.95; C 11.28 6.22 2.62; C 9.91 6.40 2.08; O 12.22 5.77 1.76; C 2.70 7.11 5.37; C 2.22 7.29 3.95; O 1.09 7.77 3.76; C 3.00 6.90 2.79; C 4.16 6.20 2.73; C 5.00 5.58 3.78; O 4.71 5.91 1.52; C 5.44 12.36 4.19; C 5.64 12.83 2.79; O 4.57 13.28 2.20; C 6.82 12.79 2.07; C 8.07 12.40 2.50; C 8.50 12.36 3.93; O 8.97 12.12 1.60"}}], "denser_layers": "With 9 copies PET-MAD's relaxations left no such layer: two copies came within bonding distance (31 starts); a copy rose out of contact with the slab (1 start). DFT didn't try that count. Beyond 7 in the cell further copies bind over 3.5 eV more weakly than a lone one in rev-vdW-DF2, so those rows are forced packings. A real layer may saturate well before that, or take up more by rebuilding the face further.", "unevenness": "In rev-vdW-DF2 these counts lie above patches of a thinner and a denser layer: 5 (0.24 eV a cell). Either the copies gather into islands, or the denser layer rebuilds the face, or the cell or the search missed a lower arrangement.", "whether_the_methods_agree_on_further_copies": {"margin_eV": 0.05, "on_each_member's_sign": {"agree": 7, "disagree": 0}, "on_each_pair's_order": {"agree": 15, "disagree": 4, "too_close_to_tell": 2}}, "doubts": ["Some of these results are doubtful; see the notes after them."], "notes_on_the_results": {"doubts": ["The layer of 4 had the program's warning on its electronic state: unconfirmed state.", "With 8 in the cell, atoms of the slab move by up to 1.2 Å, which the listed structures don't show. So those energies include a lifting of atoms or a rebuilding of the face, which wasn't searched for itself. They can lie several eV a cell above the lowest, so no further copy's energy is listed between such a row and the next."]}, "run_times": ["a search for a fragment's layers with the learned potential PET-MAD (264 atoms): 13,737 s on 16 vCPUs (AMD EPYC).", "anneals by molecular dynamics, and relaxations with a learned potential, and not DFT, 8 runs (110 to 208 atoms): 35 to 88 s each on one shared H100.", "relaxations with a learned potential, and not DFT, 8 runs (110 to 208 atoms): 2 to 4 s each on one shared H100.", "rev-vdW-DF2 relaxation of a slab in our DFT code, 33 runs (96 to 208 atoms): 43 to 1,545 s each on 16 vCPUs (AMD EPYC, Intel Xeon).", "rev-vdW-DF2 single point on a slab in our DFT code, with a search for lower electronic states, 11 runs (96 to 208 atoms): 36 to 1,956 s each on 16 vCPUs (AMD EPYC, Intel Xeon).", "r²SCAN+rVV10 single point on a slab in our DFT code, with a search for lower electronic states, 9 runs (96 to 208 atoms): 139 to 1,416 s each on 16 vCPUs (AMD EPYC, Intel Xeon).", "optB88-vdW single point on a slab in our DFT code, with a search for lower electronic states, 9 runs (96 to 208 atoms): 39 to 1,014 s each on 16 vCPUs (AMD EPYC, Intel Xeon).", "RPBE single point on a slab in our DFT code, with a search for lower electronic states, 9 runs (96 to 208 atoms): 25 to 1,176 s each on 16 vCPUs (AMD EPYC, Intel Xeon)."]}